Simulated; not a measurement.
{"material": "amorphous Mg₀.₉Hf₀.₁O₀.₈N₀.₂ on 4H-SiC", "family": "amorphous insulators on GaN and silicon carbide", "design": {"channel": "4H-SiC", "host": "Mg", "guest": "Hf", "share": 0.1, "nitrogen": 0.2}, "what": "one cell of amorphous Mg₀.₉Hf₀.₁O₀.₈N₀.₂", "formula": "Hf6Mg54N12O48", "method": "Quenched from the melt with the learned potential PET-MAD, which also gave the vibrations, and relaxed with its cell in r²SCAN (our DFT code). The gap with vibrations is from one snapshot, so its difference from the gap at rest is noisy. A gap is at Γ. It passes over one filled level for every 20 anions, and up to as many empty ones that are spread over fewer than ten atoms. The optical permittivity is from r²SCAN in VASP.", "check_against_measurements": {"summary": "Barriers for holes were compared with 18 photoemission values from three groups, mostly of simple oxides on GaN. A change of insulator within one group's values was 0.63 eV off, against 1.03 eV for predicting no change, but among the metal oxides alone it was hardly better than predicting no change. Barriers for electrons failed the same check (1.6 eV off, no better than no change), and oxynitrides, the interface's own dipole and the other properties are unchecked.", "properties": {"barrier for holes": {"bar": "missed, with an error in a change of 0.63 eV, where 0.5 was allowed and predicting no change gives 1.03", "least_change_taken_as_resolved": "0.65 eV"}}, "failed": {"barrier for electrons": "an error in a change of 1.63 eV, against a bar of 0.50 and 1.60 for predicting no change"}}, "known_limit": "Against 12 measured cases on GaN and SiC, ten of this method's conduction edges were within about 0.8 eV, as often high as low. MgO's was about 3 eV too low, and that of an oxide of Al and Ti 1.5 eV too high. So a change in the barrier for electrons between insulators was no better than predicting none.", "caveats": ["By our own rule, a cell is partly crystallised if its cations' strongest Bragg peak is over half a perfect crystal's. Glassy ones have 0.15 to 0.4 of it, and some lie between.", "The hybrid's gaps of these glasses can miss those of real films by about 2 eV either way. Silica's is 9.9 eV against a measured 8.9 (Afanas'ev and Stesmans, 2000), and MgO's barriers on GaN are 2.3 eV for holes and 0.1 for electrons, against a measured 1.2 and 2.8 (Supardan and colleagues, 2019)."], "quench_ps": 14.1, "partly_crystallised": false, "density_g_cm3": 3.89, "optical_permittivity_zz": 3.587, "gap_ev": {"r2scan": 2.541, "hse06": 3.311, "dielectric_dependent_pbe0": 4.262, "dielectric_dependent_pbe0_with_vibrations": 4.184}, "cations": {"Hf": {"anions_around": 5.667, "median_bond_angstrom": 2.09}, "Mg": {"anions_around": 4.611, "median_bond_angstrom": 2.06}}, "largest_force_left_ev_angstrom": 0.052, "structure_from_learned_potential": {"lattice_angstrom": [[11.331, 0.0, 0.0], [0.0, 11.331, 0.0], [0.0, 0.0, 11.331]], "sites_fractional": [["Mg", 0.1261, 0.2158, 0.1181], ["Mg", 0.9565, 0.4439, 0.1854], ["Mg", 0.5352, 0.6207, 0.0329], ["Hf", 0.6626, 0.0037, 0.782], ["Mg", 0.2465, 0.047, 0.3783], ["O", 0.3772, 0.6399, 0.4189], ["O", 0.7256, 0.2677, 0.2784], ["O", 0.6256, 0.0308, 0.1733], ["Mg", 0.4584, 0.1121, 0.4862], ["Mg", 0.4141, 0.9461, 0.6891], ["N", 0.988, 0.737, 0.3264], ["Mg", 0.3548, 0.2201, 0.1679], ["O", 0.6668, 0.7067, 0.9279], ["N", 0.906, 0.5303, 0.0428], ["Mg", 0.6323, 0.7003, 0.2891], ["Mg", 0.8119, 0.8074, 0.8841], ["O", 0.2492, 0.9007, 0.7563], ["Mg", 0.2876, 0.6007, 0.8369], ["N", 0.6126, 0.513, 0.2847], ["Mg", 0.8475, 0.838, 0.3731], ["O", 0.5356, 0.7599, 0.1419], ["O", 0.7513, 0.2674, 0.0389], ["O", 0.7599, 0.7949, 0.2321], ["Mg", 0.7687, 0.6718, 0.6364], ["O", 0.2957, 0.1576, 0.5053], ["O", 0.9712, 0.2818, 0.148], ["Mg", 0.5965, 0.3855, 0.4346], ["O", 0.6097, 0.4705, 0.9973], ["Mg", 0.7554, 0.5578, 0.9353], ["N", 0.0727, 0.158, 0.6698], ["O", 0.8953, 0.5701, 0.5733], ["Mg", 0.2316, 0.4937, 0.1823], ["Mg", 0.1171, 0.3233, 0.6368], ["O", 0.9241, 0.7936, 0.0267], ["O", 0.4482, 0.7962, 0.6102], ["O", 0.3067, 0.8255, 0.2417], ["O", 0.1855, 0.8727, 0.0176], ["O", 0.6152, 0.1614, 0.8587], ["Mg", 0.5498, 0.7268, 0.7745], ["Mg", 0.2579, 0.986, 0.1348], ["O", 0.073, 0.2629, 0.9304], ["Mg", 0.8351, 0.186, 0.1706], ["Mg", 0.442, 0.5502, 0.2917], ["Mg", 0.0197, 0.6257, 0.7009], ["Mg", 0.2411, 0.2244, 0.8877], ["Mg", 0.9887, 0.0538, 0.3142], ["Hf", 0.0015, 0.5928, 0.4311], ["Hf", 0.9596, 0.1328, 0.8011], ["Mg", 0.9554, 0.106, 0.5492], ["O", 0.1597, 0.563, 0.338], ["O", 0.757, 0.795, 0.507], ["Mg", 0.3397, 0.3149, 0.4414], ["O", 0.034, 0.4465, 0.7216], ["Hf", 0.6448, 0.3847, 0.1522], ["O", 0.8599, 0.2769, 0.8243], ["O", 0.4998, 0.2478, 0.3953], ["Mg", 0.7651, 0.9251, 0.1201], ["Mg", 0.4543, 0.3871, 0.9477], ["O", 0.5352, 0.8491, 0.3771], ["O", 0.521, 0.3568, 0.7787], ["O", 0.7114, 0.9491, 0.9545], ["O", 0.6061, 0.6152, 0.6506], ["Mg", 0.0973, 0.3282, 0.3649], ["Mg", 0.572, 0.1733, 0.2647], ["O", 0.0077, 0.9902, 0.893], ["Mg", 0.1556, 0.7187, 0.2598], ["Mg", 0.6267, 0.4468, 0.6688], ["N", 0.7341, 0.3407, 0.5549], ["O", 0.3159, 0.5941, 0.6644], ["O", 0.166, 0.6432, 0.1028], ["Mg", 0.3769, 0.4283, 0.7007], ["Mg", 0.112, 0.4241, 0.869], ["O", 0.9485, 0.9543, 0.463], ["Mg", 0.112, 0.8522, 0.8503], ["O", 0.1145, 0.6804, 0.5537], ["Mg", 0.2625, 0.7709, 0.637], ["Mg", 0.8837, 0.6976, 0.1658], ["N", 0.2286, 0.3227, 0.2392], ["Mg", 0.366, 0.8102, 0.4205], ["Mg", 0.2447, 0.5564, 0.498], ["Mg", 0.0335, 0.6557, 0.9912], ["O", 0.2675, 0.1333, 0.0358], ["Mg", 0.6017, 0.8587, 0.5467], ["O", 0.4991, 0.9327, 0.8351], ["Mg", 0.6949, 0.3206, 0.8651], ["Hf", 0.3214, 0.7413, 0.0662], ["O", 0.1224, 0.666, 0.8436], ["Mg", 0.7047, 0.1735, 0.6009], ["N", 0.5143, 0.2713, 0.1141], ["Mg", 0.4625, 0.6174, 0.5652], ["O", 0.3307, 0.1186, 0.7783], ["O", 0.9494, 0.4405, 0.3526], ["O", 0.4565, 0.433, 0.5408], ["O", 0.3967, 0.0629, 0.274], ["Mg", 0.8658, 0.4112, 0.682], ["Mg", 0.8371, 0.3194, 0.4083], ["O", 0.9087, 0.762, 0.7381], ["Mg", 0.4835, 0.1883, 0.7503], ["O", 0.1922, 0.3907, 0.5044], ["O", 0.4096, 0.9258, 0.0554], ["O", 0.9691, 0.2014, 0.4058], ["N", 0.4137, 0.7003, 0.9188], ["Mg", 0.332, 0.9841, 0.9031], ["O", 0.8956, 0.0237, 0.1712], ["N", 0.824, 0.0606, 0.6868], ["Hf", 0.4915, 0.9183, 0.2193], ["O", 0.1378, 0.0513, 0.2368], ["O", 0.382, 0.5735, 0.1359], ["Mg", 0.2181, 0.061, 0.638], ["Mg", 0.9135, 0.3279, 0.9843], ["Mg", 0.6199, 0.1397, 0.0263], ["O", 0.6885, 0.8388, 0.7198], ["Mg", 0.5528, 0.8445, 0.9731], ["Mg", 0.0145, 0.9417, 0.0584], ["Mg", 0.8474, 0.8887, 0.6288], ["Mg", 0.0817, 0.8414, 0.4733], ["N", 0.2404, 0.9125, 0.5018], ["O", 0.7503, 0.476, 0.7894], ["N", 0.5582, 0.0593, 0.6229], ["N", 0.289, 0.4079, 0.8639]]}, "structure_after_r2scan": {"lattice_angstrom": [[11.467, -0.203, -0.373], [-0.203, 11.225, -0.214], [-0.373, -0.214, 11.029]], "sites_fractional": [["Mg", 0.1336, 0.2136, 0.1099], ["Mg", 0.9725, 0.4748, 0.2148], ["Mg", 0.5261, 0.6171, 0.0172], ["Hf", 0.6672, 0.0044, 0.7789], ["Mg", 0.2523, 0.0315, 0.3735], ["O", 0.3233, 0.6225, 0.3976], ["O", 0.7391, 0.2691, 0.2777], ["O", 0.6226, 0.02, 0.1774], ["Mg", 0.4651, 0.0997, 0.4627], ["Mg", 0.4146, 0.9487, 0.6615], ["N", 0.9925, 0.7382, 0.3324], ["Mg", 0.3745, 0.2126, 0.1607], ["O", 0.6597, 0.7143, 0.93], ["N", 0.8997, 0.5434, 0.0611], ["Mg", 0.6182, 0.6912, 0.2825], ["Mg", 0.8079, 0.818, 0.8957], ["O", 0.2312, 0.9015, 0.7639], ["Mg", 0.2882, 0.5818, 0.8332], ["N", 0.5853, 0.5056, 0.2809], ["Mg", 0.8532, 0.8474, 0.3773], ["O", 0.5271, 0.7579, 0.134], ["O", 0.7754, 0.2754, 0.0379], ["O", 0.7525, 0.7894, 0.2391], ["Mg", 0.7459, 0.6749, 0.6406], ["O", 0.3111, 0.1505, 0.5018], ["O", 0.0062, 0.3025, 0.1935], ["Mg", 0.5992, 0.39, 0.4287], ["O", 0.6137, 0.4699, 0.9947], ["Mg", 0.7511, 0.5701, 0.9446], ["N", 0.0887, 0.1611, 0.7024], ["O", 0.8811, 0.5946, 0.6024], ["Mg", 0.25, 0.4528, 0.0718], ["Mg", 0.0943, 0.304, 0.5899], ["O", 0.9093, 0.8098, 0.0461], ["O", 0.4426, 0.787, 0.6008], ["O", 0.3111, 0.8204, 0.238], ["O", 0.16, 0.8422, 0.0242], ["O", 0.6297, 0.17, 0.8451], ["Mg", 0.5286, 0.728, 0.766], ["Mg", 0.2529, 0.9779, 0.1235], ["O", 0.0754, 0.2899, 0.9515], ["Mg", 0.8578, 0.2062, 0.1763], ["Mg", 0.4021, 0.5044, 0.2702], ["Mg", 0.02, 0.6406, 0.7135], ["Mg", 0.2343, 0.2156, 0.8693], ["Mg", 0.0003, 0.0771, 0.3338], ["Hf", 0.9623, 0.603, 0.4456], ["Hf", 0.9651, 0.155, 0.8243], ["Mg", 0.9563, 0.1065, 0.5723], ["O", 0.0942, 0.5158, 0.3612], ["O", 0.7665, 0.8004, 0.5118], ["Mg", 0.3581, 0.3057, 0.4301], ["O", 0.0347, 0.4408, 0.6711], ["Hf", 0.6539, 0.3922, 0.1568], ["O", 0.8766, 0.3072, 0.8246], ["O", 0.5146, 0.2387, 0.387], ["Mg", 0.7641, 0.9248, 0.1319], ["Mg", 0.4635, 0.3688, 0.9383], ["O", 0.5308, 0.8315, 0.3766], ["O", 0.5071, 0.3546, 0.7649], ["O", 0.7118, 0.967, 0.9605], ["O", 0.5899, 0.6185, 0.6408], ["Mg", 0.1352, 0.3466, 0.3385], ["Mg", 0.5947, 0.1719, 0.259], ["O", 0.0135, 0.0318, 0.9404], ["Mg", 0.1712, 0.6635, 0.2848], ["Mg", 0.6117, 0.449, 0.6662], ["N", 0.7313, 0.3439, 0.5586], ["O", 0.3124, 0.5833, 0.66], ["O", 0.1703, 0.6118, 0.1149], ["Mg", 0.3579, 0.4084, 0.6752], ["Mg", 0.1083, 0.4243, 0.8341], ["O", 0.9662, 0.965, 0.4703], ["Mg", 0.091, 0.8894, 0.8594], ["O", 0.1071, 0.6862, 0.5661], ["Mg", 0.2598, 0.7674, 0.6469], ["Mg", 0.8762, 0.6985, 0.1722], ["N", 0.2755, 0.3429, 0.2312], ["Mg", 0.3631, 0.7981, 0.4195], ["Mg", 0.2085, 0.5439, 0.5125], ["Mg", 0.0408, 0.6683, 0.0053], ["O", 0.2648, 0.1282, 0.0272], ["Mg", 0.6059, 0.8541, 0.5418], ["O", 0.5041, 0.9271, 0.8197], ["Mg", 0.71, 0.3306, 0.8664], ["Hf", 0.3142, 0.7301, 0.0627], ["O", 0.1166, 0.6043, 0.8601], ["Mg", 0.7084, 0.1747, 0.599], ["N", 0.5321, 0.2616, 0.1013], ["Mg", 0.4431, 0.6043, 0.546], ["O", 0.3459, 0.1137, 0.77], ["O", 0.864, 0.4858, 0.3438], ["O", 0.4628, 0.4293, 0.5287], ["O", 0.3927, 0.0551, 0.2738], ["Mg", 0.8595, 0.4256, 0.6829], ["Mg", 0.8388, 0.3319, 0.4192], ["O", 0.9502, 0.7996, 0.7758], ["Mg", 0.4914, 0.1856, 0.7318], ["O", 0.223, 0.3718, 0.5125], ["O", 0.3987, 0.9215, 0.0477], ["O", 0.9865, 0.2262, 0.4452], ["N", 0.4037, 0.7059, 0.9068], ["Mg", 0.3467, 0.9822, 0.8883], ["O", 0.8895, 0.0377, 0.1976], ["N", 0.831, 0.0678, 0.6966], ["Hf", 0.4863, 0.9114, 0.2197], ["O", 0.1328, 0.048, 0.2307], ["O", 0.3852, 0.5634, 0.105], ["Mg", 0.2215, 0.0599, 0.6374], ["Mg", 0.9238, 0.3669, 0.9962], ["Mg", 0.6427, 0.1367, 0.0196], ["O", 0.7096, 0.8352, 0.729], ["Mg", 0.544, 0.8445, 0.9718], ["Mg", 0.0106, 0.9492, 0.0959], ["Mg", 0.8611, 0.889, 0.6477], ["Mg", 0.0892, 0.8418, 0.4701], ["N", 0.2526, 0.9094, 0.5069], ["O", 0.7443, 0.4898, 0.7896], ["N", 0.5662, 0.0475, 0.609], ["N", 0.2883, 0.3994, 0.8748]]}, "run_times": ["r²SCAN and HSE06 on the channel's crystal in our DFT code (8 atoms): 8 s on 16 vCPUs (Intel Xeon).", "melt, quench and vibrations of the glass with PET-MAD, 6 runs (120 atoms): 2,553 to 2,825 s each on 4 vCPUs (AMD EPYC).", "r²SCAN relaxation of the glass in our DFT code, 6 runs (120 atoms): 159 to 443 s each on 16 vCPUs (AMD EPYC, Intel Xeon).", "levels of the glass in our DFT code, once with HSE06 and twice with dielectric-dependent PBE0, 6 runs (120 atoms): 344 to 955 s each on 16 vCPUs (AMD EPYC, Intel Xeon).", "melt and quench of the insulator on the channel with PET-MAD, 10 runs (299 atoms): 1,474 to 18,389 s each on 16 vCPUs (AMD EPYC).", "r²SCAN relaxation of the stack in our DFT code, 10 runs (395 atoms): 180 to 540 s each on 16 vCPUs (AMD EPYC, Intel Xeon)."]}